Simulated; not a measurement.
{"formula": "Ba3ZnGa4", "space_group": "Pmmn", "property": "electric field gradients and quadrupole couplings", "method": {"name": "r²SCAN", "program": "dft", "known_error": "In our tests on 74 crystals, 83 quadrupole couplings of various elements lay typically 10% from the measured ones, and within 25% four times in five, though small ones can be far off."}, "notes": ["The gradients are for atoms at rest. Vzz is the tensor's principal value of largest size. A coupling is the size of eQVzz/h, for the isotope's tabulated quadrupole moment Q (Stone, IAEA, INDC(NDS)-0833, 2021). A site's number counts its element's sites in the structure's order."], "caution": "Some of these results are doubtful; see the notes after them.", "structure": {"origin_choice": 2, "cell": {"a": 6.476, "b": 12.196, "c": 6.065}, "sites": [["Ba", "2a", 0.25, 0.25, 0.0637], ["Ba", "4e", 0.25, 0.0077, 0.6758], ["Zn", "2b", 0.25, 0.75, 0.8159], ["Ga", "4e", 0.25, 0.6342, 0.1746], ["Ga", "4f", 0.5324, 0.25, 0.5438]], "relaxed_in": "r²SCAN", "starting_structure": "a calculated one from the Alexandria database"}, "values": {"sites": {"Ba1": {"Vzz_1e21_V_per_m2": 20.4, "asymmetry": 0.39, "isotope": "137Ba", "quadrupole_coupling_size_MHz": 117, "highest_NQR_line_MHz": 59.8}, "Ba2": {"Vzz_1e21_V_per_m2": -10.1, "asymmetry": 0.49, "isotope": "137Ba", "quadrupole_coupling_size_MHz": 57.8, "highest_NQR_line_MHz": 30.0}, "Zn": {"Vzz_1e21_V_per_m2": -7.42, "asymmetry": 0.42, "isotope": "67Zn", "quadrupole_coupling_size_MHz": 21.9, "highest_NQR_line_MHz": 6.36}, "Ga1": {"Vzz_1e21_V_per_m2": -3.37, "asymmetry": 0.78, "Vzz_axis": "at 50° to its shortest bond (to Zn)", "isotope": "69Ga", "quadrupole_coupling_size_MHz": 13.9, "highest_NQR_line_MHz": 7.63}, "Ga2": {"Vzz_1e21_V_per_m2": 4.54, "asymmetry": 0.68, "Vzz_axis": "towards a neighbouring Ga", "isotope": "69Ga", "quadrupole_coupling_size_MHz": 18.8, "highest_NQR_line_MHz": 10.1}}}, "ground_state": {"method": "r²SCAN", "program": "dft", "energy_above_hull_meV_per_atom": 36, "magnetic_order": "none"}, "notes_on_the_results": {"notes": ["By Löwdin's projections, Ga1's p orbital along the axis of Vzz holds 0.84 electrons, and the two across it 0.76 each on average; Ga2's p orbital along the axis of Vzz holds 0.69 electrons, and the two across it 0.81 each on average. These counts move charge from anions to cations, so they compare only between sites with like neighbours, and to about 0.03 electron. In our tests an imbalance of under 0.2 electron followed the gradient poorly.", "At Ba1, Ba2 and Zn, a coarser mesh of k-points may change the gradient by up to a quarter, or by 0.04 × 10²¹ V/m² where it is small."]}, "run_times": {"this_property": ["r²SCAN single point with electric field gradients, 2 runs (16 atoms): 16 s (392 k-points) and 16 s (180 k-points) on 16 vCPUs (AMD EPYC).", "r²SCAN single point (16 atoms, 180 k-points): 19 s on 16 vCPUs (AMD EPYC).", "Together these used 14 vCPU-minutes."]}}